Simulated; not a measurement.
{"formula": "SrAlRuO6", "space_group": "P312", "property": "Mössbauer parameters", "of": {"nucleus": "99Ru"}, "method": {"name": "r²SCAN", "program": "dft", "known_error": "In our tests its isomer shifts missed 11 measured ones by 0.06 mm/s on average, of a range of 1.9."}, "notes": ["The parameters are for atoms at rest. Velocities are for the γ ray of 89.4 keV. The coupling is eQVzz, for the excited level's tabulated quadrupole moment Q of +231 mb (Stone, IAEA, INDC(NDS)-0833, 2021).", "The hyperfine field rests on the calculated magnetic order, leaves out its orbital and dipolar parts, which can be as large, and isn't given as a value. In our tests on two oxides, with parallel spins, it was 0.9 and 2.9 times the measured one.", "The isomer shift is against Ru metal, from the density at the nucleus by a straight line that is fitted to the measured shifts of 11 sites. Four of those are complex ions, which we calculated in salts of our own choice. We haven't compared this nucleus's calculated couplings with measured ones.", "The gradients are those of the magnetic state, whose order, uneven filling of the orbitals or slight distortion can give a site a gradient or an asymmetry that the structure's symmetry forbids.", "The gradient at Ru depends on how its open d shell is filled, which spin–orbit coupling, left out here, can change. In our tests on four salts of Fe with nearly degenerate d orbitals, the splittings were mostly 1.6 to 3 times too large.", "The remaining notes are on the crystal's structure and ground state.", "r²SCAN can choose the wrong magnetic order, or give one to a crystal that really has none."], "caution": "The crystal's structure or ground state is in some doubt; see the notes after the results.", "structure": {"cell": {"a": 5.021, "c": 5.351}, "sites": [["Sr", "1a", 0, 0, 0], ["Al", "1d", "1/3", "2/3", 0.5], ["Ru", "1f", "2/3", "1/3", 0.5], ["O", "6l", -0.001, 0.3904, 0.6988]], "relaxed_in": "r²SCAN", "starting_structure": "a calculated one from the Alexandria database"}, "values": {"sites": {"Ru": {"isomer_shift_mm_per_s": 0.56, "quadrupole_coupling_mm_per_s": -1.18, "Vzz_1e21_V_per_m2": -15.2, "asymmetry": 0, "Vzz_axis": "along c", "contact_hyperfine_field_T": null}}}, "ground_state": {"method": "r²SCAN", "program": "dft", "energy_above_hull_meV_per_atom": 114, "magnetic_order": "antiferromagnetic"}, "notes_on_the_results": {"notes": ["At Ru the calculation gives a contact hyperfine field of size 17.2 T.", "By Löwdin's projections, Ru's d orbitals hold 5.82 electrons, and dxy + dx²−y² − (dxz + dyz)/2 − dz² is −0.21, with z along the axis of Vzz. These counts move charge from anions to cations, so they compare only between sites with like neighbours, and to about 0.03 electron. A positive imbalance makes Vzz more positive, but uneven p orbitals, which aren't counted, often outweigh it.", "The remaining notes are on the crystal's structure and ground state.", "Without a U, the gap in r²SCAN of a compound with moments on an open d shell can be several times too narrow.", "The ground state leaves out spin–orbit coupling, which is strong on Ru, and can change or remove the moments, and with them the order and any gap."]}, "run_times": {"this_property": ["r²SCAN single point with electric field gradients (18 atoms, 500 k-points, spin-polarised): 23 s on 16 vCPUs (AMD EPYC).", "r²SCAN single point (18 atoms, 500 k-points, spin-polarised): 30 s on 16 vCPUs (AMD EPYC).", "Together these used 14 vCPU-minutes."]}}